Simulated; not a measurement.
{"formula": "BaRuV2O8", "space_group": "C2/m", "property": "effective masses", "method": {"name": "r²SCAN without spin–orbit coupling or phonons, as the bare bands' conductivity masses, averaged over each edge's carriers at 300 K", "program": "The DFT code and BoltzTraP2 26.3.1", "known_error": "We have no test on magnets, whose masses depend strongly on the functional."}, "notes": ["A carrier's mass is the harmonic mean over directions.", "The distance to the next band is the least at one k-point, among the states within 0.1 eV of the edge.", "The masses are averaged over magnetic domains.", "A density-of-states mass is that of one band with both spins which would hold as many carriers.", "The moments are held in their order, which a real crystal may have lost at 300 K. Another order, even of nearly the same energy, can halve or double a heavy mass.", "Values are capped at 50 mₑ. A heavier mass is only rough, and the interpolation's noise can make it far too light.", "Coordinates of k are in the reciprocal axes of the conventional cell.", "The remaining notes are on the crystal's structure and ground state.", "r²SCAN can choose the wrong magnetic order, or give one to a crystal that really has none."], "caution": "Some of these results are doubtful; see the notes after them.", "values": {"electron_mass_mₑ": 1.9, "electron_masses_by_direction_mₑ": {"along b": 1.1, "along a": 1.6, "normal to the ab plane": "over 50"}, "electron_density_of_states_mass_mₑ": 3.0, "effective_density_of_conduction_states_at_300_K_per_cm3": 1.3e+20, "conduction_bottom_at": "near k = (0.22, 0.2, −0.06)", "distance_to_the_next_conduction_band_of_its_spin_eV": 0.26, "distance_to_the_conduction_bottom_of_the_other_spin_eV": 1.33, "hole_mass_mₑ": 2.3, "hole_masses_by_direction_mₑ": {"along b": 1.0, "along a": 3.0, "normal to the ab plane": "over 50"}, "hole_density_of_states_mass_mₑ": 3.8, "effective_density_of_valence_states_at_300_K_per_cm3": 1.9e+20, "valence_top_at": "near k = (0.59, 0.2, −0.33)", "distance_to_the_next_valence_band_of_its_spin_eV": 1.92, "distance_to_the_valence_top_of_the_other_spin_eV": 0.59}, "structure": {"cell": {"a": 8.65, "b": 5.595, "c": 7.59, "beta": 93.69}, "sites": [["Ba", "2a", 0, 0, 0], ["Ru", "2c", 0, 0, 0.5], ["V", "4i", 0.3714, 0, 0.7048], ["O", "4i", 0.2252, 0, 0.5477], ["O", "4i", 0.3115, 0, 0.9077], ["O", "8j", -0.0152, 0.241, 0.6854]], "relaxed_in": "r²SCAN", "starting_structure": "a calculated one from the Open Quantum Materials Database"}, "ground_state": {"method": "r²SCAN", "program": "dft", "energy_above_hull_meV_per_atom": 26, "magnetic_order": "ferromagnetic", "kind_of_order_is_decided_in_this_method": false}, "notes_on_the_results": {"notes": ["Electrons, whose edge lies at a point near k = (0.22, 0.2, −0.06): 1.06 mₑ along b, 1.58 along a and 55 normal to the ab plane, with a harmonic mean of 1.88. Their density-of-states mass, that of one band with both spins which would hold as many carriers as all their valleys do, is 3.01 mₑ. At the edge's own wavevector, the next band of its spin lies 0.36 eV higher. Among the states within 0.1 eV of the edge, that vertical distance falls to about 0.26 eV. The other spin's edge lies about 1.33 eV higher.", "Holes, whose edge lies at a point near k = (0.59, 0.2, −0.33): 1.04 mₑ along b, 3.04 along a and 120 normal to the ab plane, with a harmonic mean of 2.32. Their density-of-states mass, that of one band with both spins which would hold as many carriers as all their valleys do, is 3.84 mₑ. At the edge's own wavevector, the next band of its spin lies 2.13 eV lower. Among the states within 0.1 eV of the edge, that vertical distance falls to about 1.92 eV. The other spin's edge lies about 0.59 eV lower.", "HSE06 puts the conduction bottom at Γ, so the electrons' masses may differ from these.", "The gap of these bands, 0.17 eV, is well under HSE06's, 1.52, but HSE06 can overstate the gaps of such compounds, so either may be the nearer.", "The real crystal may be a metal, without these band edges.", "The remaining notes are on the crystal's structure and ground state.", "A distortion to a lower symmetry strains the crystal by up to 0.6% and shifts atoms by up to 0.04 Å, which is averaged out in the structure that is given.", "Without a U, the gap in r²SCAN of a compound with moments on an open d shell can be several times too narrow.", "The ground state leaves out spin–orbit coupling, which is strong on Ru, and can change or remove the moments, and with them the order and any gap."]}, "run_times": {"this_property": ["r²SCAN single point with band energies, 6 runs (12 atoms, 224 k-points, spin-polarised): from 2.0 min (bands at 280 k-points) to 4.6 min (bands at 2 k-points) on 4 vCPUs (Intel Xeon), summing to 19 min.", "BoltzTraP2, band interpolation and Boltzmann transport (12 atoms, 3 bands, 653 irreducible k-points): 13 s on 4 vCPUs (Intel Xeon).", "Together these used 75 vCPU-minutes."]}}